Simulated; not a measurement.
{"formula": "NiPtCuSn", "space_group": "F-43m", "property": "optical response and colour of a metal", "method": {"name": "r²SCAN", "program": "dft", "known_error": "In our tests on 21 metals, its reflectance near 633 nm missed the measured one by 4 percentage points in the median, but by 19 to 28 in copper, TiN and AuAl₂, and in an earlier test by 38 in VN."}, "notes": ["The spectrum is that of independent particles, without local fields or spin–orbit coupling. The free electrons' damping isn't calculated, but taken as 0.1 eV. The transitions between bands are smeared by 0.1 eV, and their lifetimes, which would smooth peaks and dips, are left out.", "A reflectance is a flat surface's at normal incidence, and the colour is that of its mirror reflection in daylight. They and ε are means over polarisations. The film is free-standing and has that mean ε, and the sunlight is AM1.5G. The sphere is far smaller than the wavelength, and a value for a range is a mean over photon energy. The dip is the lowest clear local minimum from 390 to 750 nm, and its place is only rough.", "r²SCAN puts the filled d bands of Cu too high, so any transitions from them begin too low, in a true metal by some tenths of an eV.", "The lowest plasmon is taken as the first energy at which ε₁ rises through zero with an ε₂ under 2, or under 5 if that zero is sharp. The strongest peak of energy loss can lie far higher. Over 8 eV ε₁ often grazes zero, so the plasmon can be many eV wide, and another zero could have counted. Its energy hasn't been tested against measurement."], "values": {"unscreened_plasma_energy_of_free_electrons_eV": 7.01, "lowest_plasmon_eV": 13.29, "interband_onset_eV": null, "reflectance_percent": {"450 nm": 40, "550 nm": 50, "633 nm": 48, "650 nm": 49}, "permittivity_at_633_nm": {"ε1": -1.7, "ε2": 12}, "dip_in_reflectance": {"wavelength_nm": 420, "reflectance_percent": 34}, "interband_ε2": {"0.5 eV": 13, "0.75 eV": 4.9, "1 eV": 6.5, "1.25 eV": 11, "1.5 eV": 11, "2 eV": 12, "3 eV": 7.8, "5 eV": 9.3}, "plasmonic_quality_−ε1/ε2_at_633_nm": 0.15, "colour_CIELAB": {"L*": 76, "a*": -4, "b*": 10, "C*": 11}, "sunlight_absorbed_by_an_opaque_piece_percent": 37, "daylight_through_a_10_nm_film_percent": 36, "absorption_of_a_small_sphere_in_water_um2_per_um3": {"400 to 700 nm": 24, "700 to 1350 nm": 7.3}, "mean_interband_ε2_from_800_to_2500_nm": 8.5}, "structure": {"cell": {"a": 6.139}, "sites": [["Ni", "4a", 0, 0, 0], ["Pt", "4b", 0.5, 0.5, 0.5], ["Cu", "4c", 0.25, 0.25, 0.25], ["Sn", "4d", 0.75, 0.75, 0.75]], "relaxed_in": "r²SCAN", "starting_structure": "a calculated one from the Open Quantum Materials Database"}, "ground_state": {"method": "r²SCAN", "program": "dft", "energy_above_hull_meV_per_atom": 114, "magnetic_order": "none"}, "notes_on_the_results": {"notes": ["The mean ε₁ first rises through zero at 2.81 eV, but with an ε₂ of 7.9 that is too damped to count as a plasmon. The lowest zero that is sharp, or has little loss, is the plasmon at 13.29 eV.", "Up to 8 eV, the mean ε₂ of the transitions between bands has 5 peaks, of which the lowest in energy and the most prominent are 12 at 1.4 eV, 12 at 2.1 eV, 10 at 3.4 eV and 10 at 5.1 eV. It is already over 1 at 0.3 eV, the lowest energy that is looked at, so no onset is given. A clear window, in which it stays under 1 just above the plasmon, is looked for only where the plasmon lies under 5 eV.", "Between 0.5 and 5 eV, a small sphere of it in water absorbs with its most prominent peak at 4.24 eV, where its cross-section for each volume is 47 μm² per μm³ and ε is 0.86 + 7.0i. The sphere's plasmon needs ε₁ near −3.5 and a small ε₂."]}, "run_times": {"this_property": ["r²SCAN single point with independent-particle optics (4 atoms, 1,024 k-points, 65 bands, k·p interpolation between the k-points): 36 s on 4 vCPUs (Intel Xeon)."]}}